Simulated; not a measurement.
{"material": "amorphous SiO₂/largely crystalline HfO₂ with an oxide layer of 75% Yb and 25% Ti", "family": "dipole layers between amorphous silica and largely crystalline hafnia", "design": {"dopant": "Ti", "codopant": "Yb", "share": 75}, "added_cations_1e14_per_cm2": {"Ti": 1.81, "Yb": 5.44}, "method": "Learned potentials made this structure. NEP89 quenched the two films, and PET-MAD relaxed them, and then, with every mass set to 25 u, melted the middle of the stack at 5000 K, held it at 3200 K for 4.5 ps, cooled it to 1400 K in 9 ps and then to 100 K, and relaxed it. r²SCAN in VASP at 420 eV (PAW, Γ point, dipole correction) then relaxed it for up to 12 steps, towards 0.12 eV/Å. Atoms tagged 0 stayed where the potentials put them, and those tagged 2 moved as one body. A threshold shift is the vacuum step of a blank, which is the same stack with a layer of HfO₂, less this stack's. The learned potential is poor for open 4f shells, so it melted Lu in place of Yb, and only the DFT relaxation tells the two apart. There Yb is trivalent, with its 4f electrons held in the core, so their levels are left out of the gap. Our DFT code has no PAW file of Eu, Gd or Yb with 4f in the core, so VASP calculated these cells. The undoped ones are our DFT code's.", "check_against_measurements": "This method missed its check: for six elements, differences between mean shifts were 0.32 V off, where 0.25 was allowed and predicting no change gives 0.44. That supports a large change's direction, and not its size. The other quantities are unchecked. Measured with Ti alone, in other stacks: about +0.25 V for 1 nm of its oxide (Maeng et al., Applied Physics Letters 96, 082905, 2010). No measured shift was compared for Yb.", "limits": "There is no silicon channel, gate metal or fixed charge, and the layer was put at the interface by hand. The potentials have no explicit long-range electrostatics. PET-MAD's energies favour large dipoles more than r²SCAN's do, so it probably exaggerates differences between layers. The slab's free faces can set its gap. The melt's height is fixed by an assumed volume for each oxide, which the added thickness mostly repeats.", "note": "This is one small glass. Its step scatters from glass to glass by 0.6 to 1.2 V, depending on the layer, so only the mean of many is a prediction. A state's shares are of its weight inside VASP's PAW spheres, and another division would give other shares.", "zero_of_the_shifts": "The blank only adds HfO₂ to HfO₂, which should shift nothing, yet its vacuum step lies 0.26 ± 0.05 V from that of the stack with no layer, for an unknown cause. So the zero of these shifts is unsure by about that much, and those from the blank were mostly more negative than the measured ones. This layer's mean shift is negative from the blank and positive from the stack with no layer, so the calculation doesn't show which way it moves a threshold.", "threshold_shift_of_all_cells_V": {"mean": -0.137, "standard_error": 0.068, "cells": 126, "mean_from_the_stack_with_no_layer": 0.123}, "r2SCAN": {"vacuum_step_hafnia_less_silica_eV": -0.75, "slab_gap_eV": 3.022, "highest_filled_state_shares": {"Si": 0.0, "O": 0.84, "Hf": 0.03, "Yb": 0.13, "Ti": 0.0}, "lowest_empty_state_shares": {"Si": 0.0, "O": 0.07, "Hf": 0.06, "Yb": 0.01, "Ti": 0.86}, "threshold_shift_V": -0.491, "largest_force_left_eV_per_angstrom": 0.284, "dopants": {"Ti": {"effective_coordination_number": 3.76, "oxygen_bond_angstrom": 1.86, "share_of_its_oxygens_on_Si": 0.0, "share_of_its_oxygens_on_Hf": 0.86}, "Yb": {"effective_coordination_number": 5.84, "oxygen_bond_angstrom": 2.226, "share_of_its_oxygens_on_Si": 0.31, "share_of_its_oxygens_on_Hf": 0.65}}, "Si_O_Si_bridges": 42, "oxygens_on_one_Si": 12, "O_O_bonds": 0}, "structure_from_the_learned_potentials": {"cell_angstrom": [10.5, 10.5, 29.0], "elements": "Si Si O O O O Si Si O Si Si Si O O Si O O O O O Si Si Si O Si Si O O Si Si O Si O O O O O Si Si O O O O O O O O O O O Si O Si O O O Si O O O Si O O O O O O O O Si Si O O O O O Hf Hf Hf O O O Hf O O O O O Hf O Hf O Hf O O O O Hf O O Hf O Hf Hf Hf O O Hf Hf O Hf O O O O O Hf O O O O O Hf Hf Hf O Hf O Hf O O O O O O Hf O O O O O Hf O Hf O Yb Yb Yb O O O O O Yb O O O O Ti O O O Yb Ti Yb", "tags": "111011101000100000101010100111110001000011100110010010100101111001100101112111111212122221212121122212221112112222121112212121122211112222221121111111111111111111111", "positions_angstrom": [[0.165, 0.167, 11.07], [8.143, 1.036, 9.254], [2.2, 5.82, 9.672], [2.651, 1.291, 7.297], [2.23, 5.607, 12.836], [10.331, 9.067, 11.12], [4.218, 8.906, 12.809], [8.625, 1.405, 6.187], [7.111, 6.458, 12.404], [2.862, 2.906, 7.227], [1.826, 6.92, 8.58], [10.411, 3.842, 6.138], [3.522, 10.234, 13.498], [6.499, 3.457, 7.461], [7.624, 4.631, 7.505], [4.256, 3.054, 6.306], [7.015, 5.874, 6.681], [8.949, 10.359, 5.765], [3.545, 8.865, 11.277], [7.37, 8.236, 5.639], [10.257, 8.036, 12.325], [3.783, 0.12, 7.334], [2.536, 4.292, 10.045], [3.461, 9.398, 6.303], [7.204, 8.017, 11.976], [7.291, 8.768, 8.845], [8.755, 1.414, 7.831], [1.987, 2.835, 16.18], [0.751, 5.054, 12.174], [7.728, 3.827, 10.291], [8.663, 8.223, 12.838], [3.564, 4.566, 12.758], [2.096, 7.242, 5.434], [6.136, 8.044, 7.955], [7.091, 1.838, 5.701], [1.071, 7.613, 18.069], [9.135, 4.276, 7.05], [0.604, 6.722, 5.921], [6.324, 7.329, 6.492], [3.176, 3.6, 8.686], [8.251, 0.637, 16.642], [0.05, 0.952, 12.472], [7.354, 2.306, 9.824], [7.843, 4.937, 9.068], [9.776, 2.42, 5.556], [7.422, 8.151, 10.367], [1.707, 8.337, 9.358], [1.421, 3.504, 6.721], [3.222, 7.095, 7.757], [8.974, 3.71, 11.272], [3.409, 7.758, 6.279], [8.639, 8.682, 7.886], [6.478, 4.956, 12.561], [4.869, 7.239, 5.77], [3.871, 7.72, 13.926], [10.0, 7.893, 5.656], [8.78, 8.806, 6.238], [1.694, 0.186, 10.438], [7.026, 10.352, 9.093], [5.882, 8.819, 12.504], [9.736, 1.096, 16.211], [8.89, 5.169, 16.186], [1.141, 4.046, 10.931], [5.224, 0.85, 7.11], [3.758, 9.966, 8.795], [0.142, 1.214, 17.664], [3.626, 4.053, 11.216], [0.204, 5.249, 5.301], [0.657, 6.54, 7.539], [2.713, 9.472, 9.985], [5.748, 2.313, 6.589], [9.446, 0.708, 10.141], [6.116, 7.732, 17.844], [5.717, 2.446, 19.865], [7.848, 2.471, 23.694], [5.437, 9.549, 15.551], [4.93, 7.666, 19.475], [5.008, 4.388, 19.489], [2.285, 9.237, 18.036], [8.841, 7.896, 17.802], [2.17, 5.6, 16.024], [2.598, 5.975, 23.688], [10.017, 7.75, 19.421], [10.29, 2.474, 23.637], [3.377, 3.97, 18.146], [7.85, 5.969, 23.689], [2.592, 9.474, 23.691], [10.244, 7.726, 21.68], [8.995, 7.722, 23.266], [8.919, 6.056, 19.602], [6.408, 9.47, 22.166], [0.669, 2.487, 19.964], [8.996, 0.72, 23.269], [6.174, 6.006, 20.039], [7.521, 4.217, 21.877], [3.677, 6.011, 19.66], [6.119, 9.436, 20.021], [3.742, 0.722, 23.267], [4.994, 0.721, 21.682], [7.523, 0.718, 21.881], [1.811, 2.515, 18.116], [4.994, 7.72, 21.68], [3.742, 7.723, 23.264], [3.744, 4.223, 23.268], [9.913, 0.656, 19.625], [5.669, 0.443, 17.833], [7.506, 4.278, 13.609], [1.158, 5.975, 22.161], [5.17, 7.487, 15.902], [3.07, 1.183, 18.824], [6.408, 5.969, 22.165], [7.522, 7.722, 21.879], [4.994, 4.221, 21.684], [10.245, 0.722, 21.681], [0.957, 9.632, 19.662], [10.291, 5.974, 23.634], [2.239, 5.95, 18.254], [8.947, 9.391, 19.865], [2.891, 0.033, 16.415], [2.272, 7.726, 21.872], [2.273, 0.725, 21.875], [3.625, 9.292, 19.541], [6.407, 2.468, 22.167], [3.825, 3.836, 15.886], [1.156, 9.475, 22.161], [8.091, 1.098, 19.168], [4.774, 0.552, 19.645], [10.286, 9.475, 23.636], [1.159, 2.474, 22.163], [2.597, 2.474, 23.692], [0.773, 4.403, 17.977], [5.119, 2.271, 15.985], [8.645, 3.641, 18.485], [6.133, 4.349, 17.901], [5.033, 9.47, 23.634], [8.995, 4.219, 23.264], [5.039, 2.47, 23.64], [5.041, 5.974, 23.64], [7.843, 9.471, 23.699], [2.273, 4.224, 21.877], [0.999, 5.958, 20.009], [10.008, 4.394, 19.6], [10.245, 4.22, 21.678], [1.792, 9.943, 14.573], [0.115, 0.066, 15.341], [9.3, 2.633, 13.054], [0.271, 4.342, 15.731], [7.537, 9.544, 18.184], [3.351, 3.541, 13.956], [9.64, 2.461, 15.32], [6.403, 4.256, 11.131], [0.126, 4.188, 13.399], [4.724, 5.566, 15.874], [7.113, 2.384, 17.801], [0.144, 6.423, 14.655], [4.974, 5.281, 13.029], [1.932, 8.363, 15.749], [10.435, 6.452, 11.887], [1.844, 6.887, 14.676], [3.596, 7.619, 17.667], [7.001, 7.085, 15.48], [0.972, 8.464, 13.348], [7.698, 5.975, 17.735], [4.706, 0.478, 16.219], [8.449, 6.158, 14.403]]}, "structure_after_r2SCAN": {"cell_angstrom": [10.5, 10.5, 29.0], "elements": "Si Si O O O O Si Si O Si Si Si O O Si O O O O O Si Si Si O Si Si O O Si Si O Si O O O O O Si Si O O O O O O O O O O O Si O Si O O O Si O O O Si O O O O O O O O Si Si O O O O O Hf Hf Hf O O O Hf O O O O O Hf O Hf O Hf O O O O Hf O O Hf O Hf Hf Hf O O Hf Hf O Hf O O O O O Hf O O O O O Hf Hf Hf O Hf O Hf O O O O O O Hf O O O O O Hf O Hf O Yb Yb Yb O O O O O Yb O O O O Ti O O O Yb Ti Yb", "tags": "111011101000100000101010100111110001000011100110010010100101111001100101112111111212122221212121122212221112112222121112212121122211112222221121111111111111111111111", "positions_angstrom": [[0.083, 0.055, 10.987], [8.088, 1.08, 9.252], [2.219, 5.828, 9.672], [2.651, 1.291, 7.297], [1.958, 5.504, 12.663], [10.079, 9.007, 10.887], [4.076, 8.962, 12.763], [8.625, 1.405, 6.187], [6.787, 6.468, 12.288], [2.862, 2.906, 7.227], [1.826, 6.92, 8.58], [10.411, 3.842, 6.138], [3.407, 10.282, 13.538], [6.499, 3.457, 7.461], [7.624, 4.631, 7.505], [4.256, 3.054, 6.306], [7.015, 5.874, 6.681], [8.949, 10.359, 5.765], [3.414, 8.986, 11.25], [7.37, 8.236, 5.639], [10.045, 7.91, 12.077], [3.783, 0.12, 7.334], [2.426, 4.258, 9.985], [3.461, 9.398, 6.303], [7.005, 8.01, 11.908], [7.291, 8.768, 8.845], [8.755, 1.414, 7.831], [1.575, 2.739, 15.886], [0.495, 4.945, 11.95], [7.566, 3.844, 10.246], [8.493, 8.147, 12.702], [3.297, 4.463, 12.702], [2.096, 7.242, 5.434], [6.136, 8.044, 7.955], [7.091, 1.838, 5.701], [0.549, 7.538, 17.722], [9.135, 4.276, 7.05], [0.604, 6.722, 5.921], [6.324, 7.329, 6.492], [3.176, 3.6, 8.686], [7.706, 0.528, 16.174], [0.17, 0.659, 12.5], [7.223, 2.318, 9.766], [7.843, 4.937, 9.068], [9.776, 2.42, 5.556], [7.318, 8.124, 10.326], [1.667, 8.342, 9.315], [1.421, 3.504, 6.721], [3.222, 7.095, 7.757], [8.809, 3.732, 11.219], [3.409, 7.758, 6.279], [8.639, 8.682, 7.886], [6.193, 4.942, 12.428], [4.869, 7.239, 5.77], [3.628, 7.721, 13.726], [10.0, 7.893, 5.656], [8.78, 8.806, 6.238], [1.546, 0.176, 10.27], [7.026, 10.352, 9.093], [5.74, 8.899, 12.431], [9.225, 0.926, 15.841], [8.543, 5.07, 15.961], [0.931, 4.006, 10.659], [5.224, 0.85, 7.11], [3.758, 9.966, 8.795], [-0.421, 1.097, 17.285], [3.394, 3.864, 11.197], [0.204, 5.249, 5.301], [0.657, 6.54, 7.539], [2.646, 9.501, 9.918], [5.748, 2.313, 6.589], [9.318, 0.875, 10.324], [5.595, 7.572, 17.537], [5.124, 2.325, 19.44], [7.203, 2.347, 23.249], [5.211, 9.354, 15.324], [4.334, 7.557, 19.085], [4.413, 4.26, 19.096], [1.757, 9.167, 17.661], [8.285, 7.773, 17.343], [1.577, 5.54, 15.85], [1.953, 5.852, 23.243], [9.42, 7.658, 18.971], [9.644, 2.35, 23.192], [2.763, 3.805, 17.914], [7.205, 5.846, 23.244], [1.946, 9.351, 23.246], [9.598, 7.603, 21.235], [8.349, 7.599, 22.822], [8.347, 5.967, 19.194], [5.762, 9.347, 21.722], [0.018, 2.357, 19.565], [8.35, 0.596, 22.824], [5.596, 5.835, 19.59], [6.875, 4.094, 21.432], [3.107, 5.899, 19.273], [5.517, 9.328, 19.598], [3.096, 0.598, 22.822], [4.348, 0.597, 21.237], [6.878, 0.595, 21.436], [1.235, 2.371, 17.78], [4.349, 7.596, 21.235], [3.096, 7.6, 22.819], [3.099, 4.099, 22.823], [9.301, 0.51, 19.213], [5.044, 0.331, 17.402], [7.243, 4.262, 13.438], [0.513, 5.852, 21.716], [4.678, 7.366, 15.647], [2.418, 0.965, 18.446], [5.763, 5.846, 21.721], [6.876, 7.598, 21.434], [4.348, 4.098, 21.239], [9.6, 0.598, 21.236], [0.345, 9.519, 19.281], [9.645, 5.851, 23.189], [1.617, 5.846, 17.937], [8.327, 9.267, 19.398], [2.44, -0.056, 16.026], [1.626, 7.602, 21.428], [1.628, 0.602, 21.43], [3.039, 9.164, 19.19], [5.762, 2.344, 21.722], [3.488, 3.714, 15.802], [0.51, 9.352, 21.716], [7.512, 0.976, 18.689], [4.183, 0.419, 19.196], [9.64, 9.352, 23.191], [0.513, 2.35, 21.718], [1.951, 2.351, 23.248], [0.187, 4.228, 17.643], [4.749, 2.1, 15.601], [7.853, 3.628, 18.152], [5.31, 4.16, 17.314], [4.387, 9.347, 23.189], [8.35, 4.096, 22.819], [4.393, 2.347, 23.196], [4.395, 5.851, 23.195], [7.198, 9.348, 23.254], [1.627, 4.1, 21.432], [0.368, 5.822, 19.608], [9.357, 4.265, 19.176], [9.599, 4.096, 21.233], [1.34, 9.955, 14.226], [-0.369, -0.157, 15.056], [9.175, 2.41, 12.786], [-0.124, 4.225, 15.409], [6.92, 9.412, 17.712], [3.072, 3.413, 13.853], [9.256, 2.3, 14.951], [6.187, 4.286, 10.966], [-0.038, 3.977, 13.148], [3.978, 5.554, 15.449], [6.474, 2.226, 17.343], [-0.207, 6.321, 14.248], [4.689, 5.235, 12.882], [1.461, 8.33, 15.414], [10.209, 6.351, 11.58], [1.5, 6.799, 14.45], [3.071, 7.552, 17.309], [6.462, 6.746, 15.284], [0.804, 8.364, 13.011], [7.115, 5.813, 17.39], [4.238, 0.312, 15.593], [8.103, 6.145, 14.257]]}, "run_times": ["melt and quench of 2 cells with the learned potential PET-MAD, 64 runs (165 atoms): 2,220 to 6,643 s each on 4 vCPUs (AMD EPYC, Intel Xeon).", "r²SCAN relaxation in VASP, 127 runs (165 atoms): 1,233 to 15,288 s each on 16 vCPUs (AMD EPYC, Intel Xeon).", "HSE06 single point in VASP, 4 runs (165 atoms): 1,239 to 1,842 s each on 16 vCPUs (AMD EPYC, Intel Xeon)."]}